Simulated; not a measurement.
{"formula": "Cr3Cl5F", "space_group": "Cmmm", "property": "Bader charges", "method": {"name": "r²SCAN+U+rVV10 (U = 1 eV on Cr), with Bader's analysis of the density", "program": "our DFT code", "known_error": "In our tests on over 100 crystals, our DFT code's and VASP's mean charges of an element differed by 0.01 e in the median, and by about 0.3 e at most, in perchlorates, where our DFT code's match a calculation with all the electrons."}, "notes": ["Sites are numbered by element in the order of the structure's list, and are given only where an element's atoms differ by 0.05 e or more.", "A Bader charge is not an oxidation state: in a salt it's usually smaller, and in an alloy it also counts how the atoms share the space.", "Our own script averages the atoms' charges, and gives any maximum of the density on a bond between two like atoms of a non-metal or metalloid to those atoms.", "The remaining notes are on the crystal's structure and ground state.", "In our tests on five chlorides and bromides, the gap in r²SCAN with a U was up to 1.5 eV too narrow. We have tested no fluoride, whose gap may be several eV too narrow.", "r²SCAN+U+rVV10 can choose the wrong magnetic order, or give one to a crystal that really has none."], "caution": "The crystal's structure or ground state is in some doubt; see the notes after the results.", "values": {"mean_charges_e": {"Cr": 1.42, "Cl": -0.69, "F": -0.81}, "charges_of_unlike_sites_e": {"Cr1": 1.37, "Cr2": 1.42, "Cr3": 1.48, "Cr4": 1.39}, "mean_basin_volumes_Å3": {"Cr": 12.0, "Cl": 28.0, "F": 16.4}}, "structure": {"cell": {"a": 9.08, "b": 25.049, "c": 3.394}, "sites": [["Cr", "2a", 0, 0, 0], ["Cr", "2c", 0.5, 0, 0.5], ["Cr", "4i", 0, 0.3533, 0], ["Cr", "4j", 0, 0.1745, 0.5], ["Cl", "4g", 0.3167, 0, 0], ["Cl", "4j", 0, 0.0653, 0.5], ["Cl", "4j", 0, 0.2865, 0.5], ["Cl", "8p", 0.1836, 0.1725, 0], ["F", "4j", 0, 0.4006, 0.5]], "relaxed_in": "r²SCAN+U+rVV10 (U = 1 eV on Cr)", "starting_structure": "a guess, made by putting other elements into another crystal's structure, and relaxing or resizing it with learned potentials"}, "ground_state": {"method": "r²SCAN+U+rVV10", "program": "our DFT code", "energy_above_hull_meV_per_atom": 54, "magnetic_order": "antiferromagnetic", "kind_of_order_is_decided_in_this_method": false}, "notes_on_the_results": {"notes": ["The remaining notes are on the crystal's structure and ground state.", "The lowest calculated mixture of competing phases rests on the fitted energy of Cr, with which that metal's compounds are usually off by 0.1 eV for each of its atoms, and seldom by over 0.3. Alloys and other metal-rich compounds of Cr are left out in r²SCAN+U+rVV10, and one of them might lower the mixture.", "In its magnetic order, a distortion shifts atoms by up to 0.02 Å, which is averaged out in the structure that is given."]}, "run_times": {"this_property": ["Our DFT code, r²SCAN+U+rVV10 single point with Bader charges (36 atoms, 48 k-points, spin-polarised): 3.5 min on 16 vCPUs (Intel Xeon)."]}}